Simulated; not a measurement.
{"formula": "K3NpPu2O9", "space_group": "P-3m1", "property": "a calculation that gave no result", "of": {"calculation": "an absorption spectrum", "settings": {"gap": "HSE06", "wavelength": 589, "thickness": 500}}, "method": {"name": "an absorption spectrum, for the crystal as relaxed in r²SCAN", "program": "dft"}, "notes": ["The remaining notes are on the crystal's structure and ground state.", "A partly filled 5f shell has several states in r²SCAN, and a calculation can end in one that is up to 0.1 eV per atom above the lowest, with another gap and another ranking of the magnetic orders.", "The ground state's moments on neptunium and plutonium are the spins alone, without the orbital moments that spin–orbit coupling brings. The real moments on neptunium and plutonium, and their order, may be quite different, or they may vanish.", "With moments on an open 5f shell, the gap in r²SCAN was typically one to two thirds of HSE06's in our tests, both without spin–orbit coupling, which may narrow them.", "r²SCAN can choose the wrong magnetic order, or give one to a crystal that really has none."], "caution": "The crystal's structure or ground state is in some doubt; see the notes after the results.", "structure": {"cell": {"a": 6.039, "c": 7.429}, "sites": [["K", "1a", 0, 0, 0], ["K", "2d", "1/3", "2/3", 0.3323], ["Np", "1b", 0, 0, 0.5], ["Pu", "2d", "1/3", "2/3", 0.8341], ["O", "3e", 0.5, 0, 0], ["O", "6i", 0.1618, 0.8382, 0.6599]], "relaxed_in": "r²SCAN", "starting_structure": "a calculated one from the Alexandria database"}, "ground_state": {"method": "r²SCAN", "program": "dft", "energy_above_hull_meV_per_atom": 45, "magnetic_order": "antiferromagnetic"}, "notes_on_the_results": {"notes": ["The electrons settled in another state when the spectrum was calculated.", "The remaining notes are on the crystal's structure and ground state.", "In its magnetic order, a distortion shifts atoms by up to 0.06 Å, which is averaged out in the structure that is given."]}, "run_times": {"this_calculation": ["r²SCAN single point with independent-particle optics, with its SCF unconverged (30 atoms, 72 k-points, 169 empty bands, spin-polarised): 19 min on 16 vCPUs (Intel Xeon).", "r²SCAN single point with independent-particle optics (30 atoms, 72 k-points, 169 empty bands, k·p interpolation between the k-points, spin-polarised): 57 min on 32 vCPUs (Intel Xeon).", "Together these used 35 vCPU-hours."]}}